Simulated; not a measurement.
{"formula": "NbIrSi", "space_group": "Pnma", "property": "orbital make-up of the electronic states", "method": {"name": "r²SCAN, with Löwdin's projections of the states", "program": "our DFT code", "known_error": "In our tests on 61 crystals, our DFT code and VASP agreed within 0.05 eV on a centre and 1 point on a share nine times in ten, but another choice of orbitals often changes a share by 10 to 60% of itself, and typically moves a centre by 0.1 eV, or by 0.3 for an early metal's d and 0.7 for a metal's p."}, "notes": ["Our DFT code projects the states on free atoms' orbitals, made orthogonal by Löwdin's method, and our own script averages over energy, so counts and shares are approximate.", "A shell's centre is the mean energy of the middle 80% of its filled states, over all its element's atoms, and its marks are the means around their 10% and 90% points. Its count includes its share of the bonds, so a formally empty shell has one too.", "Energies are from the Fermi level, and states are counted down to −12 eV, or −17 for Nb 4d and Si 3p. A shell may have gaps between its marks, so its centre is a mean and needn't be a level. Weight in a distant band can pull a mark far out, and the centre too.", "Densities of states are of both spins, and are converged to about 5%, except beside narrow peaks and in dips. Those at the Fermi level are averaged over about 0.1 eV, so beside a steep edge they take in its tail.", "The rest of the states lies in shells that aren't named, such as most elements' outer s, or in no orbital, as between the atoms. Most metals' empty p shells aren't projected on, so their neighbours' counts and shares take in part of that weight.", "These states are calculated without spin–orbit coupling, which would split Ir 5d."], "structure": {"cell": {"a": 6.436, "b": 3.788, "c": 7.282}, "sites": [["Nb", "4c", 0.0237, 0.25, 0.1719], ["Ir", "4c", 0.1453, 0.25, 0.564], ["Si", "4c", 0.2703, 0.25, 0.8757]], "relaxed_in": "r²SCAN", "starting_structure": "a measured one from the Crystallography Open Database"}, "values": {"filled_shells": {"Nb 4d": {"electrons_per_atom": 4.3, "centre_eV": -2.87, "lower_mark_eV": -6.9, "upper_mark_eV": -0.6}, "Ir 5d": {"electrons_per_atom": 8.0, "centre_eV": -3.89, "lower_mark_eV": -6.5, "upper_mark_eV": -1.4}, "Si 3p": {"electrons_per_atom": 2.9, "centre_eV": -4.64, "lower_mark_eV": -7.0, "upper_mark_eV": -1.6}}, "states_at_the_fermi_level_per_eV_per_atom": 0.19, "mean_states_per_eV_per_atom_in_ranges_from_the_fermi_level": {"−1.5 to 0 eV": 0.56, "−0.3 to 0 eV": 0.23, "0 to 0.3 eV": 0.29, "0 to 1.5 eV": 0.57}, "shares_at_the_fermi_level_percent": {"Nb 4d": 57, "Ir 5d": 31, "Si 3p": 7, "the rest": 5}, "states_at_the_fermi_level_per_eV_per_atom_of_its_element": {"Nb 4d": 0.33, "Ir 5d": 0.18, "Si 3p": 0.038}}, "ground_state": {"method": "r²SCAN", "program": "our DFT code", "energy_above_hull_meV_per_atom": 0, "magnetic_order": "none"}, "notes_on_the_results": {"notes": ["Within 1.5 eV of the Fermi level the density of states, per eV and atom and averaged over about 0.1 eV, is highest (0.96) at +0.95 eV. Within 1.5 eV of the Fermi level it is lowest (0.19) at −0.05 eV."]}, "run_times": {"this_property": ["Our DFT code, r²SCAN single point with density of states (12 atoms, 270 k-points, 1,530-point k-mesh for the density of states): 27 s on 16 vCPUs (AMD EPYC)."]}}